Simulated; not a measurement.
{"formula": "ScCo3B2", "space_group": "P6/mmm", "property": "surface energy and work function", "of": {"face": "(0 0 0 1)", "terminations": ["ScB2, with 3 Co at 1.45 Å beneath it as cut", "3 Co, with ScB2 at 1.45 Å beneath it as cut"]}, "method": {"name": "r²SCAN on a slab", "program": "dft", "known_error": "In our r²SCAN tests on four faces of Fe and Ni, work functions were 0.25 to 1.0 eV too low, and Fe's mean surface energy matched measurement; other magnets' are untested."}, "notes": ["Those differ slightly, which adds to the error of any difference between the runs, and can by itself fail a check.", "The slab was started in the crystal's magnetic order, and no other was tried at the face.", "The surface stress is rough: in our test on one face of a metal, it went from 0.8 to 1.9 N/m with the mesh and the thickness.", "The moments are sizes, for each element's outermost atoms, however deep those lie. Each is within a sphere whose radius is about 0.4 of its atom's shortest bond, so a change in that bond at the face changes the value by that alone.", "The cut breaks 28.7 Co–B (2.02 to 2.03 Å), 28.7 Sc–Co (2.85 Å) and 4.8 Sc–Sc (2.89 Å) bonds per nm², for the two new faces together.", "The slab's two sides differ, so its energy and stress are their means, and any pair of numbers is in the order of the terminations.", "The slab is bare and stoichiometric. A learned potential (PET-OMat) chose its cut and starting positions, from which r²SCAN relaxed it, with its middle held. A reconstruction may have been missed, and no other thickness was tried.", "The remaining notes are on the crystal's structure and ground state.", "r²SCAN puts the magnetic metals Cr, Fe and Co too low in energy beside many of their compounds, so one that has been made can seem unstable, most of all where that element is among its competing phases.", "r²SCAN can give a metal moments that are too large, or that the real one lacks, and can choose the wrong order."], "structure": {"cell": {"a": 4.917, "c": 2.892}, "sites": [["Sc", "1a", 0, 0, 0], ["Co", "3g", 0.5, 0, 0.5], ["B", "2c", "1/3", "2/3", 0]], "relaxed_in": "r²SCAN", "starting_structure": "a measured one from the Crystallography Open Database", "slab": {"atoms": 48, "thickness_A": 11.6, "surface_cell": {"a": 4.92, "b": 8.52, "gamma": 90.0}}}, "values": {"mean_surface_energy_J_per_m2": 3.1, "work_function_eV": [3.58, 4.54], "mean_tensile_surface_stress_averaged_over_directions_N_per_m": 2.5, "outer_atoms_move_out_from_slab_middle_A": [{"Sc": 0.06, "B": -0.08}, {"Co": -0.05}], "moment_within_spheres_of_topmost_atoms_μB": [{"Co": 0.25}, {"Co": 1.34}], "their_moment_within_spheres_in_the_crystal_μB": [{"Co": 0.54}, {"Co": 0.54}]}, "ground_state": {"method": "r²SCAN", "program": "dft", "energy_above_hull_meV_per_atom": 7, "magnetic_order": "antiferromagnetic"}, "notes_on_the_results": {"notes": ["Another cut of this face gives 3.23 J/m²."]}, "run_times": {"this_property": ["The learned potential PET-OMat, first guess at the structure, which DFT may not use (12 atoms): 9 s on 4 vCPUs (Intel Xeon).", "The learned potential PET-OMat, screening and relaxations of candidate slabs, 4 runs: from 64 s (at most 96 atoms, 1 face) to 3.8 min (at most 96 atoms, 10 faces) on 16 vCPUs, summing to 7.6 min.", "r²SCAN relaxation in a fixed cell, 2 runs (48 atoms, spin-polarised, cell with vacuum): 4.1 min (40 k-points, 5 steps) and 5.4 min (56 k-points, 6 steps) on 16 vCPUs (AMD EPYC).", "r²SCAN single point, 7 runs (spin-polarised): from 35 s (12 atoms, 1,771 k-points) to 5.5 min (48 atoms, 110 k-points, cell with vacuum) on 16 vCPUs (AMD EPYC), summing to 21 min.", "r²SCAN relaxation in a fixed cell, 2 runs (spin-polarised, cell with vacuum): 35 min (48 atoms, 40 k-points, 8 steps) and 88 min (72 atoms, 35 k-points, 7 steps) on 16 vCPUs (AMD EPYC).", "Together these used 43 vCPU-hours.", "These runs were for 4 cuts of its faces together."]}}